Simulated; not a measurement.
{"formula": "DyP", "space_group": "Fm-3m", "property": "optical response and colour of a metal", "method": {"name": "r²SCAN", "program": "our DFT code", "known_error": "In our tests on 21 metals, its reflectance near 633 nm missed the measured one by 4 percentage points in the median, but by 19 to 28 in copper, TiN and AuAl₂, and in an earlier test by 38 in VN."}, "notes": ["The spectrum is that of independent particles, without local fields or spin–orbit coupling. The free electrons' damping isn't calculated, but taken as 0.1 eV. The transitions between bands are smeared by 0.1 eV, and their lifetimes, which would smooth peaks and dips, are left out.", "A reflectance is a flat surface's at normal incidence, and the colour is that of its mirror reflection in daylight. They and ε are means over polarisations. The film is free-standing and has that mean ε, and the sunlight is AM1.5G. The sphere is far smaller than the wavelength, and a value for a range is a mean over photon energy.", "The 4f electrons of Dy are held in the core, so every transition from or to them is missing.", "The lowest plasmon is taken as the first energy at which ε₁ rises through zero with an ε₂ under 2, or under 5 if that zero is sharp. The strongest peak of energy loss can lie far higher. Over 8 eV ε₁ often grazes zero, so the plasmon can be many eV wide, and another zero could have counted. Its energy hasn't been tested against measurement.", "The remaining notes are on the crystal's structure and ground state.", "Dy is calculated as trivalent, with its 4f electrons held in the core, so their moment and levels are left out. Its PAW file is pslibrary's, regenerated with an added f projector that was set by agreement with VASP."], "structure": {"cell": {"a": 5.665}, "sites": [["Dy", "4a", 0, 0, 0], ["P", "4b", 0.5, 0.5, 0.5]], "relaxed_in": "r²SCAN", "starting_structure": "a calculated one from the Materials Project"}, "values": {"unscreened_plasma_energy_of_free_electrons_eV": 2.02, "lowest_plasmon_eV": 11.43, "interband_onset_eV": null, "reflectance_percent": {"450 nm": 33, "550 nm": 34, "633 nm": 36, "650 nm": 37}, "permittivity_at_633_nm": {"ε1": 7.2, "ε2": 10}, "interband_ε2": {"0.5 eV": 0.83, "0.75 eV": 3.2, "1 eV": 10, "1.25 eV": 11, "1.5 eV": 12, "2 eV": 9.8, "3 eV": 8.7, "5 eV": 8.7}, "colour_CIELAB": {"L*": 65, "a*": 2, "b*": 1, "C*": 2}, "sunlight_absorbed_by_an_opaque_piece_percent": 63, "daylight_through_a_10_nm_film_percent": 42, "absorption_of_a_small_sphere_in_water_um2_per_um3": {"400 to 700 nm": 12, "700 to 1350 nm": 4.9}, "mean_interband_ε2_from_800_to_2500_nm": 7.8}, "ground_state": {"method": "r²SCAN", "program": "our DFT code", "energy_above_hull_meV_per_atom": 0, "magnetic_order_without_4f_moments": "none"}, "notes_on_the_results": {"notes": ["The mean ε₁ first rises through zero at 0.50 eV, but with an ε₂ of 4.1 that is too damped to count as a plasmon. With such a loss a zero counts only if its width is under a fifth of its energy, and this one's width is 0.10 eV, which depends on the assumed damping. The lowest zero that is sharp, or has little loss, is the plasmon at 11.43 eV.", "Up to 8 eV, the mean ε₂ of the transitions between bands has a local peak of 12 at 1.6 eV. It is already over 1 at 0.3 eV, the lowest energy that is looked at, so no onset is given. A clear window, in which it stays under 1 just above the plasmon, is looked for only where the plasmon lies under 5 eV.", "The absorption of a small sphere of it in water has no strong, clear peak between 0.5 and 5 eV, but rises to 41 μm² per μm³ by 5 eV. The sphere's plasmon needs ε₁ near −3.5 and a small ε₂."]}, "run_times": {"this_property": ["Our DFT code, r²SCAN single point with independent-particle optics (2 atoms, 11×11×11 k-mesh, 19 empty bands): 9 s on 4 vCPUs (AMD EPYC)."]}}